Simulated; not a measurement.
{"formula": "Sr2Ag2F7", "space_group": "C2/m", "property": "effective masses", "method": {"name": "r²SCAN without spin–orbit coupling or phonons, as the bare bands' conductivity masses, averaged over each edge's carriers at 300 K", "program": "The DFT code and BoltzTraP2 26.3.1"}, "notes": ["A carrier's mass is the harmonic mean over directions.", "The distance to the next band is the least at one k-point, among the states within 0.1 eV of the edge.", "The masses are averaged over magnetic domains.", "The moments are held in their order, which a real crystal may have lost at 300 K. Another order, even of nearly the same energy, can halve or double a heavy mass.", "Values are capped at 50 mₑ. A heavier mass is only rough, and the interpolation's noise can make it far too light.", "The remaining notes are on the crystal's structure and ground state.", "r²SCAN can choose the wrong magnetic order, or give one to a crystal that really has none."], "caution": "Some of these results are doubtful; see the notes after them.", "values": {"electron_mass_mₑ": 49, "electron_masses_by_direction_mₑ": {"at 10° from [10−1]": 29, "along b": 45, "at 2° from [101]": "over 50"}, "electron_density_of_states_mass_mₑ": 16, "effective_density_of_conduction_states_at_300_K_per_cm3": 1.6e+21, "distance_to_the_next_conduction_band_of_its_spin_eV": 2.61, "hole_mass_mₑ": 11, "hole_masses_by_direction_mₑ": {"at 8° from a": 4.3, "at 8° from the normal to the ab plane": "over 50", "along b": "over 50"}, "hole_density_of_states_mass_mₑ": 11, "effective_density_of_valence_states_at_300_K_per_cm3": 8.9e+20, "distance_to_the_next_valence_band_of_its_spin_eV": 0.04}, "structure": {"cell": {"a": 7.189, "b": 11.133, "c": 5.803, "beta": 101.85}, "sites": [["Ag", "4i", 0.2517, 0, 0.372], ["Sr", "4g", 0, 0.3177, 0], ["F", "2c", 0, 0, 0.5], ["F", "4i", 0.4647, 0, 0.7518], ["F", "8j", 0.2343, 0.1836, 0.2026]], "relaxed_in": "r²SCAN", "starting_structure": "a calculated one from the Alexandria database"}, "ground_state": {"method": "r²SCAN", "program": "dft", "energy_above_hull_meV_per_atom": 161, "magnetic_order": "antiferromagnetic"}, "notes_on_the_results": {"notes": ["Electrons: 29.1 mₑ at 10° from [10−1], 45.2 along b and 220 at 2° from [101], with a harmonic mean of 49.1. Their density-of-states mass, with all bands and valleys, is 16.3 mₑ. At the edge's own wavevector, the next band of its spin lies 4.08 eV higher. Among the states within 0.1 eV of the edge, that vertical distance falls to about 2.61 eV.", "Holes: 4.28 mₑ at 8° from a, 51 at 8° from the normal to the ab plane and 53 along b, with a harmonic mean of 11.0. Their density-of-states mass, with all bands and valleys, is 10.8 mₑ. At the edge's own wavevector, the next band of its spin lies 0.23 eV lower. Among the states within 0.1 eV of the edge, that vertical distance falls to about 0.04 eV.", "HSE06 puts a band edge in another valley, so the masses may differ from these.", "The gap of these bands, 0.74 eV, is well under HSE06's, 1.36, so their edges may be other states than the real ones, or have other shapes.", "The magnetic cell is twice as large as the crystal's primitive cell. That folds the bands, so the next band can be the same one, brought from another wavevector.", "The remaining notes are on the crystal's structure and ground state.", "Where a spin is spread over several atoms, as here, the gap in r²SCAN was typically about half of HSE06's in our tests."], "on_the_method": {"known_error": "We have no test on magnets or on bands as narrow as its electrons' and holes', whose masses depend strongly on the functional, and whose real carriers often hop as small polarons."}}, "run_times": {"this_property": ["r²SCAN single point with band energies, 5 runs (22 atoms, 96 k-points, spin-polarised): from 30 s (bands at 7 k-points) to 1.9 min (bands at 320 k-points) on 16 vCPUs (AMD EPYC), summing to 6.6 min.", "BoltzTraP2, band interpolation and Boltzmann transport (22 atoms, 6 bands, 347 irreducible k-points): 4 s on 4 vCPUs (AMD EPYC).", "Together these used 1.8 vCPU-hours."]}}